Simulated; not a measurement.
{"formula": "ZnIn2Te4", "space_group": "I-4", "property": "relaxed structure and ground state", "method": {"name": "BEEF-vdW", "program": "VASP 6.6.1", "in_general": "The crystal is relaxed with density functional theory in VASP, a plane-wave PAW code, using BEEF-vdW, a nonlocal van der Waals functional that was trained on molecules, solids and surfaces, with spin. DFT starts from a learned potential's guess (PET-MAD or PET-OMat) where that lies near the starting structure, and from the starting structure too where the guess goes far. A few collinear magnetic orders are tried wherever a moment survives, and the relaxation keeps the starting symmetry unless such an order lowers it. All this is at 0 K, for perfectly ordered crystals, without zero-point energy, spin–orbit coupling or a Hubbard U. VASP gives the energies, forces and stresses, and our own optimiser moves the atoms and the cell, with the stress corrected for the finite cutoff.", "caveats": ["Spin–orbit coupling, which is left out, may narrow this gap. In our tests on 257 tellurides, pooled over methods from PBE and r²SCAN to hybrids and G₀W₀, it took 0.2 eV off the gap in the median, and up to 0.6."]}, "structure": {"cell": {"a": 6.293, "c": 12.704}, "sites": [["Zn", "2a", 0, 0, 0], ["In", "2b", 0, 0, 0.5], ["In", "2c", 0, 0.5, 0.25], ["Te", "8g", 0.2145, 0.2648, 0.8681]], "relaxed_in": "BEEF-vdW", "starting_structure": "a calculated one from the Materials Project", "before_relaxation": {"space_group": "I-4", "cell": {"a": 6.209, "c": 12.495}, "sites": [["Zn", "2a", 0, 0, 0], ["In", "2b", 0, 0, 0.5], ["In", "2c", 0, 0.5, 0.25], ["Te", "8g", 0.2169, 0.2617, 0.8691]]}}, "values": {"volume_Å3_per_atom": 35.93, "density_g_per_cm3": 5.32, "formation_energy_eV_per_atom": -0.386, "band_gap_eV": 0.8, "least_direct_gap_eV": 0.8, "magnetic_order": "none"}, "notes_on_the_results": {"notes": ["Relaxed ZnIn₂Te₄: space group I-4, 7 atoms in the primitive cell, 35.93 Å³ per atom, 5.32 g/cm³", "Neighbours: Zn has 4 Te at 2.72 Å [ZnTe₄ tetrahedron, angles 104 to 112°]. In1 has 4 Te at 2.87 Å [InTe₄ tetrahedron]. In2 has 4 Te at 2.87 Å [InTe₄ tetrahedron, angles 106 to 117°]. Te has 1 Zn at 2.72 Å and 2 In at 2.87 Å.", "Formation energy: −0.386 eV per atom, from hcp Zn (space group P6_3/mmc), tetragonal In (space group I4/mmm) and trigonal Te (space group P3_121).", "Magnetism: no moments survive from a start with parallel spins.", "Band gap (BEEF-vdW): 0.80 eV, direct, at Γ. Spin–orbit coupling, which is left out, may narrow this gap. In our tests on 257 tellurides, pooled over methods from PBE and r²SCAN to hybrids and G₀W₀, it took 0.2 eV off the gap in the median, and up to 0.6."]}, "run_times": {"this_calculation": ["VASP, BEEF-vdW single point, 2 runs (7 atoms): 33 s (16 k-points, spin-polarised, light settings) and 80 s (128 k-points) on 16 vCPUs (Intel Xeon).", "The learned potential PET-OMat, finite-difference Hessian to precondition DFT's relaxation, 2 runs (7 atoms): 11 to 15 s each on 4 vCPUs (AMD EPYC).", "VASP, BEEF-vdW relaxation, 2 runs (7 atoms): 2.3 min (75 k-points, 3 steps) and 2.8 min (36 k-points, 4 steps) on 16 vCPUs.", "VASP, BEEF-vdW single point with band energies (7 atoms, 75 k-points, bands at 123 k-points): 2.4 min on 16 vCPUs (AMD EPYC).", "Together these used 2.5 vCPU-hours."]}}